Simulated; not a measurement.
{"formula": "MnRuIr6", "space_group": "P-6m2", "property": "altermagnetism and spin splitting", "method": {"name": "r²SCAN", "program": "dft", "known_error": "Its classing of a given order agreed with a second analysis for all 137 antiferromagnets in our tests, so it is as sure as the calculated order and structure."}, "notes": ["These values belong to the calculated collinear order, which may well not be the real one, and another order would have others.", "The values leave out spin–orbit coupling.", "The remaining notes are on the crystal's structure and ground state.", "r²SCAN can give a metal moments that are too large, or that the real one lacks, and can choose the wrong order."], "caution": "The crystal's structure or ground state is in some doubt; see the notes after the results.", "structure": {"cell": {"a": 5.45, "c": 4.354}, "sites": [["Mn", "1a", 0, 0, 0], ["Ru", "1d", "1/3", "2/3", 0.5], ["Ir", "3j", 0.4979, 0.5021, 0], ["Ir", "3k", 0.8332, 0.1668, 0.5]], "relaxed_in": "r²SCAN", "starting_structure": "a calculated one from the Open Quantum Materials Database"}, "values": {"is_altermagnet": false, "largest_spin_moment_within_a_sphere_μB": 3.53}, "ground_state": {"method": "r²SCAN", "program": "dft", "energy_above_hull_meV_per_atom": 19, "magnetic_order": "antiferromagnetic"}, "notes_on_the_results": {"notes": ["In the calculated order, spins are parallel out to 4.35 Å, and opposed in 2/3 of the Mn–Mn pairs at 5.45 Å and in 2/3 at 6.98 Å. The real crystal's pattern can be another.", "It isn't an altermagnet, since a translation takes one spin's atoms to the other's, which makes the two spins' bands the same at every k-point. None of the orders that were searched is one.", "The remaining notes are on the crystal's structure and ground state.", "A non-collinear magnetic order, of which none was calculated, is likely to be lower."]}}